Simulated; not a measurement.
{"formula": "Ta2WMn", "space_group": "Pmma", "property": "electric field gradients and quadrupole couplings", "method": {"name": "r²SCAN", "program": "dft", "known_error": "In our tests on 74 crystals, 83 quadrupole couplings of various elements lay typically 10% from the measured ones, and within 25% four times in five, though small ones can be far off."}, "notes": ["The gradients are for atoms at rest. Vzz is the tensor's principal value of largest size. A coupling is the size of eQVzz/h, for the isotope's tabulated quadrupole moment Q (Stone, IAEA, INDC(NDS)-0833, 2021). A site's number counts its element's sites in the structure's order.", "Spin–orbit coupling is left out, which can move the gradients at and beside Ta and W. In our tests it moved some heavy elements' by next to nothing, and Bi's in Bi₂Se₃ by over half.", "We haven't compared a gradient at W with measurement, so the known error doesn't cover it."], "caution": "Some of these results are doubtful; see the notes after them.", "structure": {"cell": {"a": 4.465, "b": 3.14, "c": 8.876}, "sites": [["Ta", "2e", 0.25, 0, 0.1148], ["Ta", "2e", 0.25, 0, 0.634], ["W", "2f", 0.25, 0.5, 0.3708], ["Mn", "2f", 0.25, 0.5, 0.8801]], "relaxed_in": "r²SCAN", "starting_structure": "a calculated one from the Alexandria database"}, "values": {"sites": {"Ta1": {"Vzz_1e21_V_per_m2": -3.99, "asymmetry": 0.64, "isotope": "181Ta", "quadrupole_coupling_size_MHz": 305, "highest_NQR_line_MHz": 62.6}, "Ta2": {"Vzz_1e21_V_per_m2": 4.22, "asymmetry": 0.11, "isotope": "181Ta", "quadrupole_coupling_size_MHz": 324, "highest_NQR_line_MHz": 69.3}, "W": {"Vzz_1e21_V_per_m2": -3.87, "asymmetry": 0.57}, "Mn": {"Vzz_1e21_V_per_m2": 1.33, "asymmetry": 0.55, "Vzz_axis": "along b", "isotope": "55Mn", "quadrupole_coupling_size_MHz": 10.6, "highest_NQR_line_MHz": 3.04}}}, "ground_state": {"method": "r²SCAN", "program": "dft", "energy_above_hull_meV_per_atom": 60, "magnetic_order": "none"}, "notes_on_the_results": {"notes": ["By Löwdin's projections, Mn's d orbitals hold 5.95 electrons, and dxy + dx²−y² − (dxz + dyz)/2 − dz² is +0.03, with z along the axis of Vzz. These counts move charge from anions to cations, so they compare only between sites with like neighbours, and to about 0.03 electron. A positive imbalance makes Vzz more positive, but uneven p orbitals, which aren't counted, often outweigh it.", "At Ta1, Ta2 and W, a coarser mesh of k-points may change the gradient by up to a quarter, or by 0.04 × 10²¹ V/m² where it is small."]}, "run_times": {"this_property": ["r²SCAN single point with electric field gradients, 2 runs (8 atoms): 12 s (3,192 k-points) and 15 s (1,400 k-points) on 16 vCPUs.", "r²SCAN single point (8 atoms, 704 k-points): 47 s on 4 vCPUs (Intel Xeon).", "Together these used 10 vCPU-minutes."]}}